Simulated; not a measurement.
{"material": "amorphous SiO₂/largely crystalline HfO₂ with an oxide layer of 75% Pa and 25% B", "family": "dipole layers between amorphous silica and largely crystalline hafnia", "design": {"dopant": "B", "codopant": "Pa", "share": 75}, "added_cations_1e14_per_cm2": {"B": 1.81, "Pa": 5.44}, "method": "Learned potentials made this structure. NEP89 quenched the two films, and PET-MAD relaxed them, and then, with every mass set to 25 u, melted the middle of the stack at 5000 K, held it at 3200 K for 4.5 ps, cooled it to 1400 K in 9 ps and then to 100 K, and relaxed it. r²SCAN at 500 eV (PAW, Γ point, dipole correction) then relaxed it for up to 12 steps, towards 0.12 eV/Å. Atoms tagged 0 stayed where the potentials put them, and those tagged 2 moved as one body. The undoped stacks' and crystalline oxides' values were calculated beforehand in the DFT code, with the same PAW files. A threshold shift is the vacuum step of a blank, which is the same stack with a layer of HfO₂, less this stack's.", "check_against_measurements": "This method missed its check: for six elements, differences between mean shifts were 0.32 V off, where 0.25 was allowed and predicting no change gives 0.44. That supports a large change's direction, and not its size. The other quantities are unchecked. No measured shift was compared for B. No measured shift was compared for Pa.", "limits": "There is no silicon channel, gate metal or fixed charge, and the layer was put at the interface by hand. The potentials have no explicit long-range electrostatics. PET-MAD's energies favour large dipoles more than r²SCAN's do, so it probably exaggerates differences between layers. The slab's free faces can set its gap. The melt's height is fixed by an assumed volume for each oxide, which the added thickness mostly repeats.", "note": "This is one small glass. Its step scatters from glass to glass by 0.6 to 1.2 V, depending on the layer, so only the mean of many is a prediction. A state's shares are as the DFT code divides it among the atoms, and another division would give other shares.", "zero_of_the_shifts": "The blank only adds HfO₂ to HfO₂, which should shift nothing, yet its vacuum step lies 0.26 ± 0.05 V from that of the stack with no layer, for an unknown cause. So the zero of these shifts is unsure by about that much, and those from the blank were mostly more negative than the measured ones. This layer's mean shift is negative from the blank and positive from the stack with no layer, so the calculation doesn't show which way it moves a threshold.", "threshold_shift_of_all_cells_V": {"mean": -0.244, "standard_error": 0.064, "cells": 126, "mean_from_the_stack_with_no_layer": 0.022}, "r2SCAN": {"vacuum_step_hafnia_less_silica_eV": -0.873, "slab_gap_eV": 2.72, "highest_filled_state_shares": {"O": 0.87, "Si": 0.0, "Hf": 0.04, "Pa": 0.09, "B": 0.0}, "lowest_empty_state_shares": {"O": 0.1, "Si": 0.0, "Hf": 0.0, "Pa": 0.9, "B": 0.0}, "threshold_shift_V": -0.949, "largest_force_left_eV_per_angstrom": 0.443, "dopants": {"B": {"effective_coordination_number": 3.0, "oxygen_bond_angstrom": 1.372, "share_of_its_oxygens_on_Si": 0.33, "share_of_its_oxygens_on_Hf": 0.67}, "Pa": {"effective_coordination_number": 4.98, "oxygen_bond_angstrom": 2.162, "share_of_its_oxygens_on_Si": 0.19, "share_of_its_oxygens_on_Hf": 0.65}}, "Si_O_Si_bridges": 42, "oxygens_on_one_Si": 12, "O_O_bonds": 0}, "structure_from_the_learned_potentials": {"cell_angstrom": [10.5, 10.5, 29.0], "elements": "O O Si O O O O O O Si Si Si Si O O Si O Si O O O Si Si O O Si O O Si O O O O Si O Si Si O O Si O O O O O O O O Si O O O Si O O O O Si Si Si Si O Si Si O O O O O Si O O Hf O O Hf O Hf Hf O O O Hf Hf O O Hf O Hf O Hf O O O Hf O Hf O O O O O Hf O O O O O O O O O O O O O O O O Hf O O Hf Hf O O O Hf O O Hf Hf O O O Hf O O Hf Hf O Hf Hf Hf Pa O O O Pa Pa O O Pa Pa O O O O O O O O O Pa O O B O B O", "tags": "11001001010010001110111011101010100111100110100101100101011000010011101021212121212121112222221211111221222211121111211111121122221122221221212211111111111111111111111111", "positions_angstrom": [[1.855, 3.405, 13.046], [4.274, 8.608, 9.754], [0.344, 5.976, 6.063], [9.718, 9.804, 5.252], [0.902, 0.808, 12.742], [4.152, 6.838, 7.75], [7.251, 0.693, 5.136], [8.519, 4.342, 11.09], [0.529, 8.757, 7.371], [7.1, 0.136, 11.145], [0.458, 9.596, 8.743], [3.5, 6.407, 6.323], [5.281, 5.425, 11.676], [6.832, 5.11, 6.613], [0.654, 3.058, 7.795], [5.507, 4.121, 6.482], [6.981, 10.435, 9.573], [9.299, 8.525, 11.137], [7.788, 5.691, 8.927], [6.113, 8.684, 7.756], [1.182, 2.326, 10.585], [5.424, 3.226, 9.517], [7.969, 5.795, 10.508], [4.323, 5.068, 5.866], [10.038, 8.557, 12.54], [3.182, 7.199, 12.831], [4.973, 4.399, 10.495], [5.189, 3.599, 7.99], [0.431, 2.102, 9.131], [5.562, 2.706, 5.61], [6.615, 6.248, 11.228], [8.28, 10.356, 7.34], [7.81, 1.562, 11.515], [6.818, 10.139, 8.023], [4.544, 0.043, 5.22], [0.916, 2.348, 12.251], [4.409, 1.094, 11.51], [3.952, 9.715, 14.948], [9.705, 9.276, 9.762], [5.759, 1.071, 5.773], [3.595, 9.379, 7.37], [1.339, 0.199, 17.851], [7.007, 3.011, 9.544], [9.48, 6.137, 6.993], [5.546, 4.808, 13.151], [8.721, 3.647, 7.344], [3.735, 7.748, 5.361], [1.706, 9.072, 9.613], [0.486, 8.895, 5.736], [9.404, 2.239, 9.606], [9.082, 6.933, 10.806], [1.92, 6.02, 6.541], [4.563, 8.34, 8.174], [9.927, 2.943, 12.768], [1.916, 9.595, 5.292], [4.738, 1.919, 10.153], [0.292, 7.362, 5.167], [2.972, 9.182, 10.579], [8.24, 2.798, 10.524], [8.717, 0.44, 5.868], [3.476, 9.358, 5.742], [0.119, 4.393, 5.585], [10.071, 3.192, 6.579], [10.249, 7.018, 19.151], [9.642, 1.796, 5.866], [0.574, 0.648, 8.367], [2.659, 8.449, 11.977], [3.167, 0.212, 11.02], [5.666, 0.076, 11.851], [8.234, 5.179, 7.48], [7.887, 9.296, 11.682], [5.866, 0.78, 7.369], [6.762, 5.85, 22.337], [3.628, 5.648, 15.772], [5.013, 6.964, 22.046], [7.203, 6.595, 18.749], [6.76, 4.477, 23.809], [6.715, 9.171, 16.849], [1.514, 3.187, 23.437], [6.864, 9.77, 14.941], [3.264, 4.478, 23.808], [1.012, 7.989, 19.279], [8.513, 8.437, 23.433], [2.212, 10.136, 16.057], [1.515, 9.692, 21.85], [7.328, 6.981, 16.752], [8.346, 3.505, 19.766], [10.367, 0.168, 20.094], [3.262, 5.85, 22.334], [3.262, 9.727, 23.809], [10.263, 0.604, 22.333], [10.263, 4.48, 23.81], [3.263, 2.037, 23.864], [6.763, 7.286, 23.862], [1.72, 9.777, 19.699], [1.514, 4.441, 21.853], [10.427, 1.754, 17.934], [8.221, 4.851, 18.365], [8.62, 1.651, 18.911], [10.182, 6.525, 17.611], [3.308, 0.447, 20.208], [8.511, 4.442, 21.854], [8.513, 3.186, 23.437], [8.832, 7.81, 19.434], [10.263, 2.038, 23.861], [3.262, 7.286, 23.86], [5.013, 1.715, 22.046], [10.263, 7.289, 23.861], [8.389, 9.847, 17.621], [9.347, 6.014, 13.591], [6.608, 5.658, 20.345], [8.511, 9.691, 21.849], [9.558, 2.099, 16.188], [10.45, 5.766, 20.167], [6.448, 3.044, 19.786], [3.498, 8.689, 19.075], [8.512, 6.966, 22.045], [2.038, 5.276, 17.855], [5.356, 0.061, 17.498], [8.394, 8.92, 13.94], [6.257, 8.46, 18.862], [6.732, 0.288, 20.24], [8.779, 2.568, 14.502], [6.762, 0.601, 22.336], [3.326, 3.221, 19.47], [6.939, 1.928, 14.315], [10.262, 9.73, 23.803], [1.514, 8.437, 23.433], [5.012, 9.688, 21.852], [1.514, 1.718, 22.046], [8.467, 10.087, 19.558], [1.733, 4.336, 19.649], [5.014, 4.439, 21.851], [6.764, 2.037, 23.863], [6.763, 9.728, 23.808], [5.013, 8.434, 23.435], [1.456, 2.882, 17.076], [8.512, 1.717, 22.045], [3.262, 0.601, 22.337], [4.955, 4.322, 19.772], [1.512, 6.966, 22.044], [5.008, 10.056, 19.442], [10.262, 5.852, 22.337], [5.014, 3.186, 23.435], [9.319, 6.088, 15.77], [4.33, 7.574, 13.955], [0.053, 3.169, 19.396], [3.986, 6.338, 11.745], [3.384, 6.898, 17.752], [5.945, 5.645, 15.053], [9.298, 0.391, 13.895], [7.072, 7.086, 14.192], [2.4, 3.907, 15.646], [0.394, 5.349, 12.478], [7.874, 4.369, 15.193], [1.986, 6.438, 13.555], [3.044, 1.494, 15.571], [5.235, 5.68, 18.158], [4.854, 3.442, 15.551], [4.233, 1.851, 12.908], [1.155, 5.29, 10.792], [0.432, 4.665, 15.153], [2.281, 8.203, 16.574], [5.052, 1.425, 14.886], [3.266, 5.736, 20.195], [0.847, 10.107, 14.75], [4.417, 8.436, 15.017], [9.422, 8.147, 15.349], [0.171, 0.234, 13.757], [5.009, 7.928, 16.152]]}, "structure_after_r2SCAN": {"cell_angstrom": [10.5, 10.5, 29.0], "elements": "O O Si O O O O O O Si Si Si Si O O Si O Si O O O Si Si O O Si O O Si O O O O Si O Si Si O O Si O O O O O O O O Si O O O Si O O O O Si Si Si Si O Si Si O O O O O Si O O Hf O O Hf O Hf Hf O O O Hf Hf O O Hf O Hf O Hf O O O Hf O Hf O O O O O Hf O O O O O O O O O O O O O O O O Hf O O Hf Hf O O O Hf O O Hf Hf O O O Hf O O Hf Hf O Hf Hf Hf Pa O O O Pa Pa O O Pa Pa O O O O O O O O O Pa O O B O B O", "tags": "11001001010010001110111011101010100111100110100101100101011000010011101021212121212121112222221211111221222211121111211111121122221122221221212211111111111111111111111111", "positions_angstrom": [[1.977, 3.326, 12.989], [4.265, 8.65, 9.739], [0.344, 5.976, 6.063], [9.718, 9.804, 5.252], [1.032, 0.746, 12.681], [4.152, 6.838, 7.75], [7.251, 0.693, 5.136], [8.544, 4.315, 11.144], [0.529, 8.757, 7.371], [7.138, 0.072, 11.136], [0.458, 9.596, 8.743], [3.5, 6.407, 6.323], [5.255, 5.392, 11.578], [6.832, 5.11, 6.613], [0.654, 3.058, 7.795], [5.507, 4.121, 6.482], [7.025, 10.461, 9.556], [9.334, 8.491, 11.007], [7.83, 5.675, 8.935], [6.113, 8.684, 7.756], [1.283, 2.301, 10.523], [5.469, 3.173, 9.497], [7.993, 5.742, 10.514], [4.323, 5.068, 5.866], [10.213, 8.627, 12.314], [3.285, 7.182, 12.696], [4.93, 4.324, 10.454], [5.189, 3.599, 7.99], [0.459, 2.099, 9.12], [5.562, 2.706, 5.61], [6.61, 6.185, 11.165], [8.28, 10.356, 7.34], [7.817, 1.522, 11.539], [6.818, 10.139, 8.023], [4.544, 0.043, 5.22], [1.044, 2.277, 12.178], [4.512, 1.049, 11.528], [4.108, 9.598, 14.776], [9.64, 9.2, 9.607], [5.759, 1.071, 5.773], [3.595, 9.379, 7.37], [1.569, 0.044, 17.562], [7.063, 3.037, 9.554], [9.48, 6.137, 6.993], [5.445, 4.793, 13.07], [8.721, 3.647, 7.344], [3.735, 7.748, 5.361], [1.673, 9.112, 9.678], [0.486, 8.895, 5.736], [9.449, 2.225, 9.65], [9.091, 6.878, 10.857], [1.92, 6.02, 6.541], [4.563, 8.34, 8.174], [10.046, 2.874, 12.654], [1.916, 9.595, 5.292], [4.869, 1.841, 10.155], [0.292, 7.362, 5.167], [2.988, 9.242, 10.582], [8.271, 2.768, 10.558], [8.717, 0.44, 5.868], [3.476, 9.358, 5.742], [0.119, 4.393, 5.585], [10.071, 3.192, 6.579], [10.595, 6.988, 18.842], [9.642, 1.796, 5.866], [0.574, 0.648, 8.367], [2.753, 8.512, 11.998], [3.205, 0.266, 11.026], [5.698, -0.06, 11.807], [8.234, 5.179, 7.48], [7.933, 9.213, 11.593], [5.866, 0.78, 7.369], [7.122, 5.754, 22.007], [3.9, 5.543, 15.591], [5.374, 6.867, 21.716], [7.42, 6.563, 18.501], [7.121, 4.381, 23.479], [7.232, 8.95, 16.447], [1.875, 3.09, 23.107], [7.01, 9.568, 14.582], [3.624, 4.381, 23.478], [1.416, 7.887, 19.069], [8.874, 8.34, 23.103], [2.278, 9.948, 15.75], [1.876, 9.596, 21.52], [7.449, 6.687, 16.509], [8.654, 3.564, 19.449], [10.723, 0.145, 19.765], [3.622, 5.754, 22.005], [3.623, 9.631, 23.479], [10.624, 0.507, 22.003], [10.623, 4.384, 23.48], [3.624, 1.94, 23.534], [7.124, 7.19, 23.532], [2.078, 9.723, 19.402], [1.875, 4.345, 21.523], [10.73, 1.646, 17.798], [8.689, 4.921, 17.956], [8.914, 1.655, 18.695], [10.68, 6.627, 17.259], [3.668, 0.389, 19.857], [8.872, 4.345, 21.524], [8.874, 3.09, 23.107], [9.161, 7.765, 19.06], [10.624, 1.942, 23.531], [3.623, 7.19, 23.53], [5.374, 1.619, 21.717], [10.624, 7.193, 23.531], [8.647, 9.977, 17.36], [9.694, 6.437, 13.731], [7.117, 5.403, 20.014], [8.872, 9.595, 21.519], [10.03, 2.023, 15.968], [10.76, 5.698, 19.815], [6.771, 2.969, 19.262], [3.859, 8.681, 18.752], [8.873, 6.87, 21.716], [2.328, 5.19, 17.532], [5.68, 0.058, 17.049], [8.597, 8.546, 13.764], [6.587, 8.429, 18.498], [7.028, 0.242, 19.913], [8.968, 2.3, 14.381], [7.123, 0.504, 22.007], [3.661, 3.106, 19.322], [7.084, 1.797, 14.567], [10.623, 9.633, 23.473], [1.875, 8.34, 23.103], [5.373, 9.592, 21.522], [1.875, 1.622, 21.716], [8.779, 10.09, 19.269], [2.004, 4.139, 19.267], [5.374, 4.343, 21.521], [7.124, 1.94, 23.533], [7.124, 9.631, 23.478], [5.374, 8.338, 23.106], [1.81, 2.851, 17.314], [8.873, 1.621, 21.716], [3.623, 0.505, 22.007], [5.28, 4.188, 19.459], [1.873, 6.87, 21.715], [5.363, 10.079, 18.994], [10.622, 5.756, 22.007], [5.374, 3.089, 23.105], [9.468, 5.788, 15.812], [4.474, 7.469, 13.803], [0.259, 3.096, 19.308], [4.015, 6.383, 11.522], [3.599, 6.836, 17.677], [5.97, 5.633, 14.936], [9.402, 0.271, 13.754], [7.162, 6.891, 13.947], [2.618, 3.726, 15.545], [0.462, 5.286, 12.494], [8.217, 4.256, 14.924], [2.12, 6.353, 13.384], [3.036, 1.34, 15.404], [5.532, 5.62, 17.939], [4.779, 3.202, 15.579], [4.452, 1.775, 12.954], [1.033, 5.313, 10.751], [0.708, 4.58, 15.099], [2.597, 8.076, 16.36], [5.204, 1.184, 14.95], [3.558, 5.69, 19.801], [0.888, 9.732, 14.472], [4.618, 8.336, 14.859], [9.084, 8.162, 15.553], [0.256, 0.04, 13.57], [5.281, 7.833, 15.948]]}, "run_times": ["melt and quench of 2 cells with the learned potential PET-MAD, 64 runs (170 atoms): 2,174 to 5,826 s each on 4 vCPUs (AMD EPYC, Intel Xeon).", "r²SCAN relaxation, 128 runs (170 atoms): 224 to 2,794 s each on 16 vCPUs (AMD EPYC, Intel Xeon).", "HSE06 single point, 4 runs (170 atoms): 547 to 1,471 s each on 16 vCPUs (AMD EPYC, Intel Xeon)."]}